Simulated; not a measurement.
{"formula": "GaP", "crystal": "GaP", "space_group": "F-43m", "property": "how much a point defect lowers the lattice thermal conductivity", "of": {"defect": "Na on Ga's site", "site": "4a (0, 0, 0)", "charge": -2, "unpaired_electrons": 0, "guest's_distance_from_that_site_in_r²SCAN_Å": 0.0, "masses_amu": {"Na": 23.0, "Ga": 69.7}, "1e20_per_cm3_as_percent_of_the_atoms": 0.2}, "series": ["Defects on Ga's site in GaP, at a charge of −2, as scatterers of heat", "Na on Ga's site in GaP, at each charge, as a scatterer of heat", "Na on Ga's site in different crystals, at a charge of −2, as a scatterer of heat"], "method": {"programs": "VASP 6.6.1 for the forces, phono3py 4.13 for three-phonon scattering and the Boltzmann equation, FourPhonon 1.3 for four-phonon scattering, and our own scripts for the sum over the three lowest branches, isotope scattering (by Tamura's formula), relaxations, force constants and T-matrix", "steps": ["The defect's spin and starting structure were taken from a separate search of ours in VASP, among several structures. By that search's energies in r²SCAN, set against HSE06's band edges, this is its stable charge for Fermi levels from 0.99 to 2.26 eV above the valence-band top, in a gap of 2.26 eV.", "It was relaxed in r²SCAN in supercells of 64 and 216 sites, and from r²SCAN's structure in HSE06 and in PBEsol in 64, each at that method's own lattice constants, in a uniform background charge. Since one k-point can distort a defect in the small supercell, r²SCAN relaxed it there with 4 symmetric ones, and the force that one alone then leaves was taken out of the other two methods' relaxations. Its distances and stretching constants are given for the large supercell in r²SCAN, and for the small one in the other two.", "In each of those, force constants were calculated for the guest and its first neighbours, and for any far-moved or spin-bearing atoms and their neighbours, by moves of ±0.02 Å, with symmetry used for equivalent atoms. In r²SCAN's small supercell that was done for the nearest 17 atoms, out to about the second neighbours, and every method takes the outer ones' part from there. HSE06 and PBEsol take the change from the small supercell to the large one from r²SCAN. Further out, to about 11 Å, the change in the force constants comes from the defect's strain and the pure crystal's third-order constants.", "Each phonon's rate of scattering is the T-matrix's, which holds to all orders for one defect in an endless crystal (after Mingo and others, 2010). It's averaged over the defect's orientations, multiplied by the concentration, and added to the phonon's other rates. A rate that is given for a frequency is a weighted mean over the phonons within about 12% of it, each scaled to it as the fourth power (or within about 20% and as the square, for the pure crystal's). So near a sharp resonance it can be far from the rate at that very frequency. Mass and bonds interfere, so their separate parts don't add up to the whole. A resonance here is a frequency at which one scattering channel's phase shift rises through an odd multiple of π/2, where that channel scatters as strongly as it can. It may be sharp or very broad, and is counted only if the shift goes on by at least 0.1π before it falls back. The shifts are found with the crystal's spectrum smoothed over about 0.2% of its highest frequency, so a resonance that needs a sharper feature of that spectrum, such as a flat band's edge, isn't counted. In 200 tests on coarser grids of frequencies and wavevectors, 96% gave the same result within 3%. In the others the lowest resonance moved by up to 60%, or was found on only one grid.", "The pure crystal was relaxed in each method, at 0 K and with no thermal expansion. HSE06's was relaxed in r²SCAN with the hybrid's change in the forces and stress added, as found in a supercell of 64 atoms.", "Its harmonic force constants come from moving each atom by ±0.02 Å, in r²SCAN in a supercell of 216 atoms. HSE06's and PBEsol's are those, plus the method's own difference from r²SCAN in 64 atoms. Each supercell has one k-point, away from Γ, and a cutoff of 420 eV. The host's Ga has its d shell in the PAW core. The dipoles' long-range part has VASP's Born charges in PBEsol, and the electronic permittivity in r²SCAN from our DFT code. It's multiplied by 1.02 in HSE06 and 0.89 in PBEsol, as fitted to their distant force constants.", "Its third- and fourth-order constants were fitted to the forces in small, randomly shaken supercells, in r²SCAN and in PBEsol. HSE06 has no fit of its own. It takes r²SCAN's, with the third order multiplied by 1.01, the ratio of the two methods' cubic forces in one shaken supercell.", "The conductivity is the lattice's alone, with three-phonon, four-phonon and natural isotope scattering, and is a mean over directions unless one is named. Relaxation times were summed over a mesh of 29,791 wavevectors, except in the three lowest branches, which our own script summed over 6,000 distinct ones that crowd towards Γ. There the three- and four-phonon rates are interpolated, with the three-phonon ones near Γ calculated on meshes two and four times as fine. For longer waves than were calculated, both are taken to fall as the square of the frequency. What the full solution of the Boltzmann equation adds to the relaxation times' result was taken from a mesh of 9,261 wavevectors, and the tunnelling between branches was added."], "known_error": "This method missed our pass mark against measurements at 300 K. For 11 impurities that give few free carriers, r²SCAN's added thermal resistivity is typically off by a factor of 1.6, either way, where the mark was 1.5. The worst three are off by 2.5 to 3, and the conductivity itself typically by 22%. Of 21 pairs of their samples that differ clearly, 15 are in the right order. A twelfth impurity gave no result. It's much worse for dopants that give free carriers. For five in Si, 3C-SiC and GaN, the measured added resistivity is typically four times r²SCAN's, and can be far more, probably because the carriers' own scattering is left out. So these values aren't those of a crystal with that many free carriers. The change in the force constants is cut off beyond the nearest atoms, in every method alike. Against r²SCAN's own forces for a frozen sound wave, on ten dopants, that put the bonds' part of the scattering off by about 10% in the middle of the acoustic band, and by a typical factor of 1.5 (2.7 at worst) at the lowest frequencies tested, either way. Against published calculations of 12 defects, r²SCAN's added resistivity is within 40% for nine. For three shallow dopants it's about two to four times smaller than theirs, which we haven't explained."}, "results": {"r²SCAN": {"mean_conductivity_at_300_K_without_free_carriers_W_per_m_K": {"pure": 103, "1e17 per cm³": 101, "1e18 per cm³": 93.1, "1e19 per cm³": 65.5, "1e20 per cm³": 33.9, "1e21 per cm³": 14.0}, "defects_per_cm3_that_lower_it_by": {"a tenth": 1.1e+18, "half": 2.6e+19}, "with_1e20_defects_per_cm3": {"fall_at_300_K_percent": 67, "added_thermal_resistivity_at_300_K_m_K_per_kW": 20, "conductivity_at_300_K_with_part_of_the_scattering_W_per_m_K": {"the change of mass alone": 75.7, "the change of the bonds alone": 33.0}, "other_conductivities_W_per_m_K": {"at 200 K": {"pure": 173, "with_defects": 48.2}, "at 400 K": {"pure": 71.1, "with_defects": 26.7}, "at 600 K": {"pure": 42.1, "with_defects": 19.2}, "with boundaries that limit free paths to 20 nm, at 300 K": {"pure": 8.03, "with_defects": 5.86}, "with boundaries that limit free paths to 100 nm, at 300 K": {"pure": 22.3, "with_defects": 11.7}, "with boundaries that limit free paths to 1000 nm, at 300 K": {"pure": 58.9, "with_defects": 20.0}}, "below_which_half_of_the_heat_is_carried_by_relaxation_times_at_300_K": {"frequency_THz": {"pure": 2.1}, "free_path_nm": {"pure": 770}}, "mean_scattering_rates_of_phonons_at_300_K_per_ns": {"0.5 THz": {"by_the_defects": 0.054, "by_their_mass_alone": 0.004, "by_their_bonds_alone": 0.052, "in_the_pure_crystal": 0.77}, "1 THz": {"by_the_defects": 1.0, "by_their_mass_alone": 0.068, "by_their_bonds_alone": 1.2, "in_the_pure_crystal": 5.0}, "1.5 THz": {"by_the_defects": 8.7, "by_their_mass_alone": 0.37, "by_their_bonds_alone": 39, "in_the_pure_crystal": 3.6}, "2 THz": {"by_the_defects": 120, "by_their_mass_alone": 1.4, "by_their_bonds_alone": 79, "in_the_pure_crystal": 3.9}, "3 THz": {"by_the_defects": 87, "by_their_mass_alone": 13, "by_their_bonds_alone": 84, "in_the_pure_crystal": 28}, "4 THz": {"by_the_defects": 60, "by_their_mass_alone": 53, "by_their_bonds_alone": 69, "in_the_pure_crystal": 160}}}, "lowest_resonance": {"frequency_THz": 2.2}, "the_guest's_neighbours": [{"to": "4 P", "distance_Å": 2.55, "stretching_constant_eV_per_Å2": 4.6}], "Ga's_neighbours_in_the_pure_crystal": [{"to": "4 P", "distance_Å": 2.37, "stretching_constant_eV_per_Å2": 6.4}], "principal_stiffnesses_against_moving_that_atom_alone_eV_per_Å2": {"Na": [5.9, 5.9, 5.9], "Ga in the pure crystal": [10.9, 10.9, 10.9]}}, "HSE06": {"mean_conductivity_at_300_K_without_free_carriers_W_per_m_K": {"pure": 113, "1e17 per cm³": 112, "1e18 per cm³": 102, "1e19 per cm³": 71.1, "1e20 per cm³": 36.3, "1e21 per cm³": 14.8}, "defects_per_cm3_that_lower_it_by": {"a tenth": 1e+18, "half": 2.5e+19}, "with_1e20_defects_per_cm3": {"fall_at_300_K_percent": 68, "added_thermal_resistivity_at_300_K_m_K_per_kW": 19, "conductivity_at_300_K_with_part_of_the_scattering_W_per_m_K": {"the change of mass alone": 81.6, "the change of the bonds alone": 35.1}, "other_conductivities_W_per_m_K": {"at 200 K": {"pure": 189, "with_defects": 51.5}, "at 400 K": {"pure": 78.3, "with_defects": 28.8}, "at 600 K": {"pure": 46.7, "with_defects": 20.7}, "with boundaries that limit free paths to 20 nm, at 300 K": {"pure": 8.41, "with_defects": 6.1}, "with boundaries that limit free paths to 100 nm, at 300 K": {"pure": 23.6, "with_defects": 12.3}, "with boundaries that limit free paths to 1000 nm, at 300 K": {"pure": 63.2, "with_defects": 21.2}}, "below_which_half_of_the_heat_is_carried_by_relaxation_times_at_300_K": {"frequency_THz": {"pure": 2.1}, "free_path_nm": {"pure": 840}}, "mean_scattering_rates_of_phonons_at_300_K_per_ns": {"0.5 THz": {"by_the_defects": 0.052, "by_their_mass_alone": 0.0039, "by_their_bonds_alone": 0.049, "in_the_pure_crystal": 0.75}, "1 THz": {"by_the_defects": 0.97, "by_their_mass_alone": 0.065, "by_their_bonds_alone": 1.1, "in_the_pure_crystal": 4.4}, "1.5 THz": {"by_the_defects": 8.0, "by_their_mass_alone": 0.36, "by_their_bonds_alone": 38, "in_the_pure_crystal": 3.4}, "2 THz": {"by_the_defects": 110, "by_their_mass_alone": 1.3, "by_their_bonds_alone": 73, "in_the_pure_crystal": 3.5}, "3 THz": {"by_the_defects": 89, "by_their_mass_alone": 12, "by_their_bonds_alone": 86, "in_the_pure_crystal": 24}, "4 THz": {"by_the_defects": 61, "by_their_mass_alone": 53, "by_their_bonds_alone": 70, "in_the_pure_crystal": 120}}}, "lowest_resonance": {"frequency_THz": 2.2}, "the_guest's_neighbours": [{"to": "4 P", "distance_Å": 2.54, "stretching_constant_eV_per_Å2": 4.7}], "Ga's_neighbours_in_the_pure_crystal": [{"to": "4 P", "distance_Å": 2.37, "stretching_constant_eV_per_Å2": 6.7}], "principal_stiffnesses_against_moving_that_atom_alone_eV_per_Å2": {"Na": [5.7, 5.7, 5.7], "Ga in the pure crystal": [11.3, 11.3, 11.3]}}, "PBEsol": {"mean_conductivity_at_300_K_without_free_carriers_W_per_m_K": {"pure": 98.3, "1e17 per cm³": 96.8, "1e18 per cm³": 87.9, "1e19 per cm³": 62.3, "1e20 per cm³": 31.6, "1e21 per cm³": 13.0}, "defects_per_cm3_that_lower_it_by": {"a tenth": 9.3e+17, "half": 2.5e+19}, "with_1e20_defects_per_cm3": {"fall_at_300_K_percent": 68, "added_thermal_resistivity_at_300_K_m_K_per_kW": 21, "conductivity_at_300_K_with_part_of_the_scattering_W_per_m_K": {"the change of mass alone": 71.5, "the change of the bonds alone": 31.5}, "other_conductivities_W_per_m_K": {"at 200 K": {"pure": 168, "with_defects": 44.5}, "at 400 K": {"pure": 66.4, "with_defects": 25.1}, "at 600 K": {"pure": 38.3, "with_defects": 18.0}, "with boundaries that limit free paths to 20 nm, at 300 K": {"pure": 8.13, "with_defects": 5.88}, "with boundaries that limit free paths to 100 nm, at 300 K": {"pure": 22.0, "with_defects": 11.5}, "with boundaries that limit free paths to 1000 nm, at 300 K": {"pure": 56.3, "with_defects": 18.7}}, "below_which_half_of_the_heat_is_carried_by_relaxation_times_at_300_K": {"frequency_THz": {"pure": 2.0}, "free_path_nm": {"pure": 760}}, "mean_scattering_rates_of_phonons_at_300_K_per_ns": {"0.5 THz": {"by_the_defects": 0.089, "by_their_mass_alone": 0.0049, "by_their_bonds_alone": 0.089, "in_the_pure_crystal": 0.88}, "1 THz": {"by_the_defects": 2.0, "by_their_mass_alone": 0.083, "by_their_bonds_alone": 3.1, "in_the_pure_crystal": 3.4}, "1.5 THz": {"by_the_defects": 43, "by_their_mass_alone": 0.47, "by_their_bonds_alone": 230, "in_the_pure_crystal": 3.5}, "2 THz": {"by_the_defects": 110, "by_their_mass_alone": 1.9, "by_their_bonds_alone": 50, "in_the_pure_crystal": 5.6}, "3 THz": {"by_the_defects": 69, "by_their_mass_alone": 22, "by_their_bonds_alone": 71, "in_the_pure_crystal": 32}, "4 THz": {"by_the_defects": 56, "by_their_mass_alone": 56, "by_their_bonds_alone": 60, "in_the_pure_crystal": 110}}}, "lowest_resonance": {"frequency_THz": 1.7}, "the_guest's_neighbours": [{"to": "4 P", "distance_Å": 2.53, "stretching_constant_eV_per_Å2": 4.6}], "Ga's_neighbours_in_the_pure_crystal": [{"to": "4 P", "distance_Å": 2.37, "stretching_constant_eV_per_Å2": 6.5}], "principal_stiffnesses_against_moving_that_atom_alone_eV_per_Å2": {"Na": [5.5, 5.5, 5.5], "Ga in the pure crystal": [10.6, 10.6, 10.6]}}}, "agreement": "At 300 K, 1e20 of these defects per cm³ lower the mean conductivity by 67% in r²SCAN, 68% in HSE06 and 68% in PBEsol. So the methods agree closely on the added resistivity, whose largest value is 1.15 times the smallest. Beside that of the Ga that it replaces, the guest's mean stiffness is 46% lower in r²SCAN, 49% lower in HSE06 and 48% lower in PBEsol. In every method the change of the bonds alone scatters more than that of mass. The lowest resonance is at 2.2 THz in r²SCAN, 2.2 THz in HSE06 and 1.7 THz in PBEsol.", "structure": {"host": {"cell_in_Å": {"r²SCAN": {"a": 5.467}, "HSE06": {"a": 5.463}, "PBEsol": {"a": 5.474}}, "sites_in_r²SCAN": [["Ga", "4a", 0.0, 0.0, 0.0], ["P", "4c", 0.25, 0.25, 0.25]], "starting_structure": "a measured one from the Crystallography Open Database"}, "the_guest's_place_in_r²SCAN_as_fractions_of_the_cell": [0.0, 0.0, 0.0], "nearby_atoms_in_r²SCAN_in_Å_from_the_guest_with_x_along_a_and_y_in_the_plane_of_a_and_b": [["Na", 0.0, 0.0, 0.0], ["P", 1.47, 1.48, 1.47], ["P", -1.47, -1.47, 1.47], ["P", -1.47, 1.48, -1.47], ["P", 1.47, -1.47, -1.47], ["Ga", 2.74, 2.75, 0.05], ["Ga", -2.75, -2.74, 0.05], ["Ga", -2.75, 0.05, -2.74], ["Ga", -0.05, 2.75, -2.74], ["Ga", 2.74, 0.05, 2.75], ["Ga", -0.05, -2.74, 2.75], ["Ga", 2.75, -2.75, -0.05], ["Ga", 0.05, -2.75, -2.75], ["Ga", 2.75, -0.05, -2.75], ["Ga", -2.75, 2.75, -0.04], ["Ga", -2.75, -0.04, 2.75], ["Ga", 0.04, 2.75, 2.75]]}, "notes": {"on all the methods": ["These values are for this defect alone, spread at random, with no clusters or precipitates. The higher concentrations may be far more than the crystal can dissolve.", "A charged defect comes with free carriers or with other defects that balance its charge, and their own scattering is left out, as is any heat that carriers conduct. For a shallow dopant, the free carriers can scatter more than the dopant does.", "The charge's pull on the ions is included only within the supercell. In 16 tests in r²SCAN, carrying it on to 11 Å by Coulomb's law typically raised the added resistivity by about 10% (from −4 to +21%), so it's probably a little low here, unless other charges screen that pull. The rates at the lowest frequencies typically rose by half, and at most nearly threefold, while some others fell. In 56 more tests it moved the lowest resonance by over 10% in about a tenth, and at most by a factor of two.", "In r²SCAN the defect has less symmetry in the small supercell than in the large one. So where HSE06 and PBEsol split neighbours or stiffnesses that are alike in r²SCAN, that's probably their small supercell's doing.", "Spin–orbit coupling is left out.", "In r²SCAN, the added resistivity at 1e20 per cm³ changes by 0.16% without the finest mesh of wavevectors, by relaxation times, and by 11% if the second neighbours' own force constants come from the strain alone.", "The pure crystal's own force constants and scattering rates were calculated once beforehand, in 113 core-hours, which the runs below leave out.", "VASP prints its BRMIX warning once in a charged cell's first, rough run, since that starts from neutral atoms' density. That one is harmless."], "on r²SCAN": ["Left free, it lost some of the symmetry of r²SCAN's structure in the small supercell, but gained under 1 meV by that. The single k-point lacks that symmetry too and is the likely cause, so it was relaxed again with the symmetry held, and that is the structure used."]}, "run_times": ["r²SCAN relaxation in VASP, 4 runs (64 to 216 atoms): 649 to 2,748 s each on 32 vCPUs (AMD EPYC).", "r²SCAN relaxation in VASP (64 atoms): 211 s on 16 vCPUs (AMD EPYC).", "r²SCAN force constants in VASP (64 atoms): 1,115 s on 16 vCPUs (AMD EPYC).", "the change in the force constants, and the supercell's stability, 4 runs: 1 to 3 s each on 4 vCPUs (AMD EPYC, Intel Xeon).", "r²SCAN force constants in VASP, 2 runs (216 atoms): 1,058 to 1,358 s each on 32 vCPUs (AMD EPYC).", "the T-matrix, and the Boltzmann equation in phono3py, 3 runs: 389 to 487 s each on 16 vCPUs (AMD EPYC, Intel Xeon).", "the scattering's phase shifts, for any resonances, 3 runs: 99 to 121 s each on 16 vCPUs (AMD EPYC, Intel Xeon).", "HSE06 relaxation in VASP (64 atoms): 249 s on 16 vCPUs (AMD EPYC).", "HSE06 force constants in VASP (64 atoms): 1,900 s on 16 vCPUs (Intel Xeon).", "PBEsol relaxation in VASP (64 atoms): 65 s on 16 vCPUs (Intel Xeon).", "PBEsol force constants in VASP (64 atoms): 207 s on 16 vCPUs (Intel Xeon)."]}